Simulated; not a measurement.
{"formula": "CsNpVCl6", "space_group": "P312", "property": "electric field gradients and quadrupole couplings", "method": {"name": "r²SCAN+U (U = 1 eV on Np and 1 eV on V)", "program": "dft", "known_error": "In our tests on 74 crystals, none a known magnet or with a U, 83 quadrupole couplings lay typically 10% from the measured ones, but small ones can be far off, and in four salts with nearly degenerate d orbitals Fe's Mössbauer splittings were mostly 1.6 to 3 times too large."}, "notes": ["The gradients are for atoms at rest. Vzz is the tensor's principal value of largest size. A coupling is the size of eQVzz/h, for the isotope's tabulated quadrupole moment Q (Stone, IAEA, INDC(NDS)-0833, 2021).", "Spin–orbit coupling is left out, which can move the gradients at and beside Np. In our tests it moved some heavy elements' by next to nothing, and Bi's in Bi₂Se₃ by over half.", "The gradients are those of the magnetic state, whose order, uneven filling of the orbitals or slight distortion can give a site a gradient or an asymmetry that the structure's symmetry forbids. Where it makes a site's atoms differ, the largest is given. An NQR line leaves out the hyperfine field of that order, which would split it.", "The remaining notes are on the crystal's structure and ground state.", "The ground state's moments on neptunium are the spins alone, without the orbital moments that spin–orbit coupling brings. The real moments on neptunium, and their order, may be quite different, or they may vanish.", "In our tests on five chlorides and bromides, the gap in r²SCAN with a U was up to 1.5 eV too narrow.", "r²SCAN+U can choose the wrong magnetic order, or give one to a crystal that really has none."], "caution": "Some of these results are doubtful; see the notes after them.", "structure": {"cell": {"a": 6.802, "c": 7.907}, "sites": [["Cs", "1a", 0, 0, 0], ["Np", "1d", "1/3", "2/3", 0.5], ["V", "1f", "2/3", "1/3", 0.5], ["Cl", "6l", 0.3791, 0.0267, 0.3092]], "relaxed_in": "r²SCAN+U (U = 1 eV on Np and 1 eV on V)", "starting_structure": "a calculated one from the Alexandria database"}, "values": {"sites": {"Cs": {"Vzz_1e21_V_per_m2": -5.88, "asymmetry": 0.0, "isotope": "133Cs", "quadrupole_coupling_size_MHz": 0.487, "highest_NQR_line_MHz": 0.104}, "Np": {"Vzz_1e21_V_per_m2": null}, "V": {"Vzz_1e21_V_per_m2": -0.37, "asymmetry": 0.0, "isotope": "51V", "quadrupole_coupling_size_MHz": 0.461, "highest_NQR_line_MHz": 0.099}, "Cl": {"Vzz_1e21_V_per_m2": -5.16, "asymmetry": 0.91, "Vzz_axis": "at 87° to its shortest bond (to V)", "isotope": "35Cl", "quadrupole_coupling_size_MHz": 10.2, "highest_NQR_line_MHz": 5.76}}}, "ground_state": {"method": "r²SCAN+U", "program": "dft", "energy_above_hull_meV_per_atom": 68, "magnetic_order": "ferromagnetic", "kind_of_order_is_decided_in_this_method": false}, "notes_on_the_results": {"notes": ["In 10²¹ V/m², Vzz comes out as +4.09 (asymmetry 0.00) at Np. That isn't given as a value, since the f shell may be partly filled, and this calculation can't be relied on for which of its orbitals are filled.", "By Löwdin's projections, Cl's p orbital along the axis of Vzz holds 1.89 electrons, and the two across it 1.79 each on average. These counts move charge from anions to cations, so they compare only between sites with like neighbours, and to about 0.03 electron. In our tests an imbalance of under 0.2 electron followed the gradient poorly.", "Where the asymmetry is near 1, Vzz's sign and axis say little.", "The remaining notes are on the crystal's structure and ground state.", "The magnetic order is undecided, since the lowest states are too close to rank with confidence.", "The electrons with a U may settle in several states, and this is the lowest that a search found in this cell."]}, "run_times": {"this_property": ["r²SCAN+U single point with electric field gradients (9 atoms, 150 k-points, spin-polarised): 1.9 min on 4 vCPUs (Intel Xeon).", "r²SCAN+U single point (9 atoms, 150 k-points, spin-polarised): 1.9 min on 4 vCPUs (Intel Xeon).", "Together these used 15 vCPU-minutes."]}}